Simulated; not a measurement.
{"material": "amorphous SiO₂/largely crystalline HfO₂ with an oxide layer of 75% Sm and 25% Ga", "family": "dipole layers between amorphous silica and largely crystalline hafnia", "design": {"dopant": "Sm", "codopant": "Ga", "share": 25}, "added_cations_1e14_per_cm2": {"Ga": 1.81, "Sm": 5.44}, "method": "Learned potentials made this structure. NEP89 quenched the two films, and PET-MAD relaxed them, and then, with every mass set to 25 u, melted the middle of the stack at 5000 K, held it at 3200 K for 4.5 ps, cooled it to 1400 K in 9 ps and then to 100 K, and relaxed it. r²SCAN in our DFT code at 500 eV (PAW, Γ point, dipole correction) then relaxed it for up to 12 steps, towards 0.12 eV/Å. Atoms tagged 0 stayed where the potentials put them, and those tagged 2 moved as one body. The undoped stacks' and crystalline oxides' values were calculated beforehand in our DFT code, with the same PAW files. A threshold shift is the vacuum step of a blank, which is the same stack with a layer of HfO₂, less this stack's. The learned potential is poor for open 4f shells, so it melted Y in place of Sm, and only the DFT relaxation tells the two apart. There Sm is trivalent, with its 4f electrons held in the core, so their levels are left out of the gap.", "check_against_measurements": "This method missed its check: for six elements, differences between mean shifts were 0.32 V off, where 0.25 was allowed and predicting no change gives 0.44. That supports a large change's direction, and not its size. The other quantities are unchecked. No measured shift was compared for Ga. No measured shift was compared for Sm.", "limits": "There is no silicon channel, gate metal or fixed charge, and the layer was put at the interface by hand. The potentials have no explicit long-range electrostatics. PET-MAD's energies favour large dipoles more than r²SCAN's do, so it probably exaggerates differences between layers. The slab's free faces can set its gap. The melt's height is fixed by an assumed volume for each oxide, which the added thickness mostly repeats.", "note": "This is one small glass. Its step scatters from glass to glass by 0.6 to 1.2 V, depending on the layer, so only the mean of many is a prediction. A state's shares are as our DFT code divides it among the atoms, and another division would give other shares.", "caution": "Some of these results are doubtful; see the notes after them.", "zero_of_the_shifts": "The blank only adds HfO₂ to HfO₂, which should shift nothing, yet its vacuum step lies 0.26 ± 0.05 V from that of the stack with no layer, for an unknown cause. So the zero of these shifts is unsure by about that much, and those from the blank were mostly more negative than the measured ones.", "threshold_shift_of_all_cells_V": {"mean": -0.354, "standard_error": 0.072, "cells": 126, "mean_from_the_stack_with_no_layer": -0.102}, "r2SCAN": {"vacuum_step_hafnia_less_silica_eV": -0.506, "slab_gap_eV": 4.157, "highest_filled_state_shares": {"O": 0.94, "Si": 0.01, "Hf": 0.0, "Ga": 0.02, "Sm": 0.03}, "lowest_empty_state_shares": {"O": 0.47, "Si": 0.01, "Hf": 0.48, "Ga": 0.01, "Sm": 0.03}, "threshold_shift_V": 0.052, "largest_force_left_eV_per_angstrom": 0.112, "dopants": {"Ga": {"effective_coordination_number": 3.86, "oxygen_bond_angstrom": 1.837, "share_of_its_oxygens_on_Si": 0.38, "share_of_its_oxygens_on_Hf": 0.38}, "Sm": {"effective_coordination_number": 5.41, "oxygen_bond_angstrom": 2.313, "share_of_its_oxygens_on_Si": 0.54, "share_of_its_oxygens_on_Hf": 0.5}}, "Si_O_Si_bridges": 39, "oxygens_on_one_Si": 18, "O_O_bonds": 0}, "structure_from_the_learned_potentials": {"cell_angstrom": [10.5, 10.5, 30.0], "elements": "O O Si Si Si O O O Si O O Si O O Si O Si O Si Si O O O O O Si O Si O O O O Si O Si Si O O Si O O O O Si O O O O O O Si O O Si O O O O O O Si O Si O Si Si O O O Si Si O O O O O O O Hf O O Hf O Hf O Hf Hf O Hf O Hf Hf O O Hf O O O Hf O O O O O O Hf O O Hf O O Hf O O Hf O Hf O Hf O Hf Hf Hf O Hf O Hf O O O Hf O O O O O O O O O Hf O O Hf Ga O O Ga O O O Sm Sm O O O O Sm Sm O Sm O Sm O", "tags": "11100011100110011011101000011110000000100010011110101111001111101011100022111121112122111221121122212221122111211111211112212211121212112211111211111111111111111111", "positions_angstrom": [[5.232, 8.882, 10.976], [9.62, 10.043, 11.46], [0.395, 5.535, 11.169], [5.177, 0.056, 7.236], [10.236, 8.836, 7.622], [8.065, 0.122, 8.935], [5.639, 2.203, 13.105], [1.67, 10.022, 10.619], [6.434, 1.433, 14.335], [1.141, 4.42, 8.015], [4.697, 5.555, 6.055], [0.131, 2.625, 10.937], [6.138, 10.428, 14.964], [2.021, 5.082, 5.651], [1.091, 3.98, 6.449], [0.951, 5.312, 12.666], [9.461, 7.776, 18.936], [6.965, 6.523, 7.199], [9.376, 10.463, 9.893], [4.779, 4.804, 9.892], [1.23, 6.297, 9.984], [5.476, 10.496, 8.799], [8.035, 6.794, 9.591], [4.266, 1.364, 6.837], [8.49, 2.088, 7.206], [3.159, 6.142, 6.181], [2.283, 10.496, 5.865], [5.33, 10.43, 10.401], [0.03, 4.146, 10.419], [1.65, 2.14, 10.697], [4.998, 6.272, 10.576], [9.384, 10.019, 6.826], [2.674, 8.983, 6.379], [4.204, 9.258, 6.956], [2.622, 1.268, 6.849], [8.585, 3.684, 6.862], [8.774, 4.814, 8.043], [2.877, 6.382, 7.768], [2.405, 0.866, 10.033], [6.706, 0.15, 6.63], [2.934, 7.616, 5.497], [1.292, 8.655, 7.21], [9.705, 1.606, 10.009], [8.154, 0.487, 7.357], [1.854, 2.555, 6.27], [7.011, 7.0, 12.013], [3.197, 4.611, 9.613], [4.799, 7.378, 13.161], [5.066, 3.603, 11.004], [9.471, 7.399, 7.429], [4.59, 3.399, 12.603], [7.084, 4.106, 6.272], [7.612, 4.538, 11.092], [0.717, 9.914, 11.918], [6.556, 0.686, 11.061], [3.114, 2.925, 12.9], [10.009, 3.853, 6.016], [5.543, 4.683, 8.419], [0.864, 8.566, 12.798], [9.483, 6.279, 11.678], [7.963, 6.078, 11.042], [5.022, 4.726, 13.379], [0.469, 8.585, 14.381], [2.164, 1.002, 8.409], [5.432, 7.422, 11.668], [2.068, 5.464, 8.832], [1.06, 0.64, 12.904], [3.908, 0.748, 10.59], [7.888, 1.377, 13.647], [8.352, 6.4, 8.061], [6.032, 5.204, 6.945], [10.206, 9.215, 9.202], [9.415, 3.319, 22.858], [1.909, 10.179, 22.24], [4.717, 1.484, 20.854], [8.28, 5.364, 17.303], [10.203, 3.572, 18.692], [2.248, 5.093, 20.488], [3.352, 8.58, 22.688], [10.419, 8.545, 20.07], [7.192, 4.855, 20.506], [8.439, 1.112, 18.817], [9.994, 8.663, 24.503], [5.74, 3.642, 21.304], [1.94, 1.584, 24.164], [3.121, 1.543, 22.502], [4.37, 5.0, 17.903], [4.981, 5.711, 21.598], [9.886, 5.491, 13.945], [4.169, 3.361, 22.654], [8.726, 1.4, 22.654], [0.621, 0.096, 20.44], [7.992, 7.293, 19.431], [6.85, 4.735, 23.399], [5.99, 10.486, 21.528], [3.634, 0.108, 14.058], [9.806, 7.013, 22.617], [7.252, 7.726, 24.429], [5.977, 6.599, 23.478], [6.468, 7.682, 15.269], [9.92, 10.154, 22.363], [1.544, 3.535, 22.365], [2.021, 8.631, 24.318], [9.921, 1.748, 20.871], [2.202, 7.522, 18.47], [0.666, 6.906, 24.078], [1.763, 6.795, 22.379], [1.783, 8.252, 15.273], [6.111, 7.148, 20.419], [5.504, 9.094, 19.899], [1.932, 5.01, 24.387], [3.582, 1.752, 19.164], [5.64, 4.992, 16.313], [7.934, 4.934, 14.452], [7.704, 3.678, 16.435], [4.687, 1.461, 17.631], [8.76, 5.223, 22.619], [6.367, 2.357, 15.642], [0.9, 3.452, 20.324], [3.035, 8.126, 20.751], [1.434, 6.898, 20.28], [3.063, 5.156, 22.679], [0.552, 3.368, 24.059], [7.645, 0.19, 20.328], [8.422, 8.522, 23.024], [9.936, 1.402, 24.346], [3.781, 8.748, 18.787], [9.931, 4.919, 20.917], [2.615, 5.168, 17.061], [7.419, 10.316, 23.022], [6.128, 5.876, 14.538], [9.956, 5.193, 24.399], [7.685, 2.982, 18.385], [5.436, 8.371, 22.241], [7.47, 6.976, 21.996], [9.352, 2.693, 16.021], [3.982, 6.746, 23.74], [4.348, 0.003, 22.926], [4.586, 9.235, 16.995], [9.553, 8.287, 17.418], [8.706, 4.846, 19.15], [6.922, 2.152, 21.992], [10.269, 0.441, 18.676], [0.728, 10.252, 23.952], [5.712, 0.265, 16.831], [2.155, 2.988, 18.632], [0.342, 5.037, 15.536], [2.549, 1.468, 13.815], [1.473, 2.024, 15.192], [9.972, 9.8, 14.825], [4.885, 6.691, 18.814], [8.137, 8.91, 15.874], [4.268, 8.846, 14.778], [9.838, 2.686, 12.363], [2.019, 1.703, 20.77], [10.374, 6.368, 18.838], [7.488, 0.021, 17.369], [0.984, 3.329, 16.803], [9.993, 1.468, 14.282], [2.663, 10.368, 19.173], [1.012, 6.769, 16.781], [4.737, 3.691, 19.424], [7.535, 2.438, 11.658], [9.878, 7.35, 14.645]]}, "structure_after_r2SCAN": {"cell_angstrom": [10.5, 10.5, 30.0], "elements": "O O Si Si Si O O O Si O O Si O O Si O Si O Si Si O O O O O Si O Si O O O O Si O Si Si O O Si O O O O Si O O O O O O Si O O Si O O O O O O Si O Si O Si Si O O O Si Si O O O O O O O Hf O O Hf O Hf O Hf Hf O Hf O Hf Hf O O Hf O O O Hf O O O O O O Hf O O Hf O O Hf O O Hf O Hf O Hf O Hf Hf Hf O Hf O Hf O O O Hf O O O O O O O O O Hf O O Hf Ga O O Ga O O O Sm Sm O O O O Sm Sm O Sm O Sm O", "tags": "11100011100110011011101000011110000000100010011110101111001111101011100022111121112122111221121122212221122111211111211112212211121212112211111211111111111111111111", "positions_angstrom": [[5.171, 8.861, 10.935], [9.657, 10.122, 11.446], [0.418, 5.589, 11.123], [5.177, 0.056, 7.236], [10.236, 8.836, 7.622], [8.065, 0.122, 8.935], [5.701, 2.284, 13.099], [1.68, 10.047, 10.562], [6.546, 1.61, 14.341], [1.141, 4.42, 8.015], [4.697, 5.555, 6.055], [0.181, 2.677, 10.857], [6.23, 10.648, 15.034], [2.021, 5.082, 5.651], [1.091, 3.98, 6.449], [1.032, 5.39, 12.591], [9.7, 8.07, 18.968], [6.965, 6.523, 7.199], [9.404, 10.489, 9.868], [4.783, 4.82, 9.884], [1.234, 6.354, 9.933], [5.476, 10.496, 8.799], [8.061, 6.855, 9.574], [4.266, 1.364, 6.837], [8.49, 2.088, 7.206], [3.159, 6.142, 6.181], [2.283, 10.496, 5.865], [5.313, 10.409, 10.402], [0.056, 4.204, 10.362], [1.698, 2.192, 10.65], [4.993, 6.281, 10.567], [9.384, 10.019, 6.826], [2.674, 8.983, 6.379], [4.204, 9.258, 6.956], [2.622, 1.268, 6.849], [8.585, 3.684, 6.862], [8.774, 4.814, 8.043], [2.877, 6.382, 7.768], [2.43, 0.891, 10.018], [6.706, 0.15, 6.63], [2.934, 7.616, 5.497], [1.292, 8.655, 7.21], [9.762, 1.631, 9.931], [8.154, 0.487, 7.357], [1.854, 2.555, 6.27], [7.022, 7.053, 11.987], [3.195, 4.623, 9.625], [4.838, 7.382, 13.158], [5.119, 3.628, 10.979], [9.471, 7.399, 7.429], [4.67, 3.479, 12.588], [7.084, 4.106, 6.272], [7.618, 4.616, 11.017], [0.758, 9.973, 11.881], [6.553, 0.604, 11.081], [3.176, 3.044, 12.852], [10.009, 3.853, 6.016], [5.543, 4.683, 8.419], [0.902, 8.622, 12.754], [9.512, 6.327, 11.658], [7.989, 6.142, 11.024], [5.152, 4.784, 13.364], [0.579, 8.727, 14.349], [2.164, 1.002, 8.409], [5.424, 7.432, 11.652], [2.068, 5.464, 8.832], [1.166, 0.69, 12.844], [3.922, 0.772, 10.582], [7.96, 1.464, 13.599], [8.352, 6.4, 8.061], [6.032, 5.204, 6.945], [10.206, 9.215, 9.202], [9.68, 3.601, 22.846], [2.175, 10.461, 22.228], [4.984, 1.765, 20.854], [8.608, 5.622, 17.26], [10.422, 3.772, 18.708], [2.517, 5.384, 20.474], [3.617, 8.862, 22.676], [10.674, 8.831, 20.084], [7.498, 5.112, 20.533], [8.727, 1.447, 18.803], [10.259, 8.945, 24.491], [6.021, 3.928, 21.319], [2.205, 1.866, 24.152], [3.386, 1.825, 22.49], [4.598, 5.261, 17.92], [5.255, 5.998, 21.597], [10.036, 5.629, 13.928], [4.434, 3.643, 22.642], [8.992, 1.682, 22.642], [0.892, 0.379, 20.419], [8.216, 7.608, 19.42], [7.116, 5.017, 23.387], [6.259, 10.778, 21.521], [3.824, 0.19, 13.772], [10.071, 7.295, 22.605], [7.518, 8.008, 24.418], [6.242, 6.881, 23.466], [6.572, 7.814, 15.174], [10.186, 10.436, 22.351], [1.81, 3.817, 22.353], [2.286, 8.913, 24.306], [10.197, 2.03, 20.862], [2.449, 7.772, 18.457], [0.932, 7.188, 24.066], [2.029, 7.077, 22.368], [1.921, 8.511, 15.227], [6.347, 7.455, 20.423], [5.745, 9.398, 19.892], [2.198, 5.292, 24.376], [3.848, 2.05, 19.188], [5.87, 5.204, 16.326], [8.086, 5.107, 14.417], [7.884, 3.945, 16.437], [4.818, 1.762, 17.561], [9.025, 5.505, 22.607], [6.58, 2.61, 15.592], [1.162, 3.735, 20.33], [3.3, 8.392, 20.748], [1.693, 7.171, 20.279], [3.329, 5.438, 22.667], [0.817, 3.65, 24.047], [7.918, 0.519, 20.301], [8.688, 8.804, 23.012], [10.201, 1.684, 24.334], [3.999, 9.021, 18.809], [10.205, 5.196, 20.903], [2.873, 5.407, 17.027], [7.685, 10.598, 23.01], [6.251, 6.007, 14.462], [10.222, 5.475, 24.387], [7.879, 3.295, 18.387], [5.702, 8.653, 22.229], [7.731, 7.268, 21.98], [9.512, 2.906, 16.053], [4.247, 7.028, 23.728], [4.613, 0.286, 22.914], [4.827, 9.491, 17.042], [9.795, 8.58, 17.453], [8.969, 5.102, 19.138], [7.181, 2.426, 21.999], [10.548, 0.738, 18.65], [0.993, 10.534, 23.94], [5.907, 0.545, 16.88], [2.448, 3.318, 18.676], [0.591, 5.136, 15.426], [2.682, 1.52, 13.704], [1.693, 2.027, 15.16], [10.053, 9.914, 14.764], [5.133, 6.953, 18.821], [8.223, 9.084, 15.924], [4.361, 8.974, 14.782], [9.912, 2.742, 12.28], [2.285, 1.993, 20.766], [10.589, 6.647, 18.882], [7.697, 0.355, 17.395], [1.266, 3.449, 16.764], [10.101, 1.621, 14.273], [2.899, 10.649, 19.19], [1.148, 6.951, 16.757], [5.013, 3.965, 19.437], [7.581, 2.446, 11.548], [10.069, 7.454, 14.696]]}, "notes_on_the_results": {"known_limit": "Where our DFT code holds a lanthanide's 4f shell in the core, it uses pslibrary's PAW files with an added f projector. That projector was set by agreement with VASP, so a repeat in VASP isn't wholly independent. "}, "run_times": ["melt and quench of 2 cells with the learned potential PET-MAD, 64 runs (164 atoms): 3,313 to 5,301 s each on 4 vCPUs (AMD EPYC, Intel Xeon).", "r²SCAN relaxation in our DFT code, 128 runs (164 atoms): 157 to 1,051 s each on 16 vCPUs (AMD EPYC, Intel Xeon).", "HSE06 single point in our DFT code, 4 runs (164 atoms): 526 to 1,251 s each on 16 vCPUs (AMD EPYC, Intel Xeon)."]}